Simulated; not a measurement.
{"material": "In₂Se₃-tet on In₂Se₃-oct", "family": "stacked monolayers of unlike semiconductors", "design": {"first": "In2Se3-oct", "second": "In2Se3-tet"}, "what": "The band offsets of one monolayer on another. The barrier for an electron is the second sheet's conduction edge less the first's, and for a hole the first's valence edge less the second's. Where a sheet's two faces are of different elements, the one named last faces the other sheet. A polar sheet's free structure may be given either way up. No sheet's stability was tested. Structures are Cartesian, in Å.", "method": "Each free sheet is relaxed in r²SCAN+rVV10 within its structure type, after a rough relaxation in PBEsol. Its band edges against the vacuum are HSE06's, with r²SCAN's shift by spin–orbit coupling. A slightly strained common cell, relaxed in r²SCAN+rVV10, adds the dipole that joining makes. It stands for a twisted or incommensurate stack, on which the spacing and binding depend. The sheets' mixing of states and screening of each other are left out, as are excitons, and an alloy is one ordered cell. All is in VASP, without spin polarisation.", "check_against_measurements": {"summary": "No barrier for electrons was scored against a measurement in this family. Five between dichalcogenides of Mo, W or Pt were missed by 0.07 eV on average (Baranowski 2017, Li 2021, Catanzaro 2023, Zhao 2024, Zhang 2025). The one that was found for another sheet, from MoS₂ into BN, is converted from two measurements for holes that disagree (Xing 2020, Huberich 2026), and the calculation is 1.3 eV under their mean. The barrier for holes failed its check, mostly through doubtful measurements that it missed by up to 2.8 eV, as from WSe₂ into SnS₂ (Zribi 2019). It was 0.4 to 0.5 eV too small into BN from three dichalcogenides (Ulstrup 2019, Sushko 2020, Magorrian 2022), and 0.4 too large from MoSe₂ into PbI₂ (Xiao 2020). From WS₂ into GaS it is 0.97 eV, against 0.58 for stoichiometric GaS and 0.92 for a sulphur-poor film (Lu 2021). The least change below is a guess from those misses. No binding energy was checked.", "properties": {"barrier for electrons": {"bar": "unchecked", "least_change_taken_as_resolved": "0.6 eV"}}, "failed": {"barrier for holes": "an error in a change of 1.12 eV, against a bar of 0.35 and 1.07 for predicting no change, mostly through three doubtful measurements among nine"}}, "caution": "Some of these results are doubtful; see the notes after them.", "first": {"name": "In2Se3-oct", "formula": "In2Se3", "structure_type": "the polar α form, whose octahedral In is nearer the other sheet for oct, and whose tetrahedral In for tet", "edges_against_the_facing_vacuum_eV": {"r2SCAN": {"valence": -6.705, "conduction": -5.499}, "HSE06": {"valence": -6.989, "conduction": -5.432}, "HSE06_with_spin_orbit_shift": {"valence": -6.934, "conduction": -5.43}}, "edges_in_this_cell's_zone": ["Γ", "Γ"], "gap_eV": 1.504, "least_direct_gap_eV": 1.504, "vacuum_rise_from_far_to_facing_side_eV": 1.433, "before_relaxing": {"symbols": ["Se", "In", "Se", "In", "Se"], "cell": [[4.0348, 0.0, 0.0], [-2.0174, 3.494239, 0.0], [0.0, 0.0, 20.217328]], "positions": [[0.0, 0.0, 7.0], [0.0, 2.329493, 8.199109], [0.0, 2.329493, 10.819109], [2.0174, 1.164746, 12.018218], [0.0, 0.0, 13.217328]]}, "relaxed": {"symbols": ["Se", "In", "Se", "In", "Se"], "cell": [[4.032916, 0.0, 0.0], [-2.016458, 3.492607, 0.0], [0.0, 0.0, 20.744168]], "positions": [[0.0, 0.0, 7.0], [-0.0, 2.328405, 8.237844], [-0.0, 2.328405, 10.748834], [2.016458, 1.164202, 12.42927], [0.0, 0.0, 13.744168]]}}, "second": {"name": "In2Se3-tet", "formula": "In2Se3", "structure_type": "the polar α form, whose octahedral In is nearer the other sheet for oct, and whose tetrahedral In for tet", "edges_against_the_facing_vacuum_eV": {"r2SCAN": {"valence": -5.31, "conduction": -4.104}, "HSE06": {"valence": -5.556, "conduction": -3.999}, "HSE06_with_spin_orbit_shift": {"valence": -5.501, "conduction": -3.997}}, "edges_in_this_cell's_zone": ["Γ", "Γ"], "gap_eV": 1.504, "least_direct_gap_eV": 1.504, "vacuum_rise_from_far_to_facing_side_eV": -1.433, "before_relaxing": {"symbols": ["Se", "In", "Se", "In", "Se"], "cell": [[4.0348, 0.0, 0.0], [-2.0174, 3.494239, 0.0], [0.0, 0.0, 20.217328]], "positions": [[0.0, 0.0, 7.0], [0.0, 2.329493, 8.199109], [0.0, 2.329493, 10.819109], [2.0174, 1.164746, 12.018218], [0.0, 0.0, 13.217328]]}, "relaxed": {"symbols": ["Se", "In", "Se", "In", "Se"], "cell": [[4.032916, 0.0, 0.0], [-2.016458, 3.492607, 0.0], [0.0, 0.0, 20.744168]], "positions": [[0.0, 0.0, 7.0], [-0.0, 2.328405, 8.237844], [-0.0, 2.328405, 10.748834], [2.016458, 1.164202, 12.42927], [0.0, 0.0, 13.744168]]}}, "alignment": "type II, with electrons in In₂Se₃-oct and holes in In₂Se₃-tet, 0.27 eV apart", "barriers_from_first_into_second_eV": {"electron": 1.236, "hole": -1.236}, "stack": {"principal_strains": [[0.0, -0.0], [0.0, -0.0]], "spacing_A": 3.475, "rigid_binding_meV_per_A2": 12.09, "rise_of_second_sheet_by_the_dipole_eV": -0.197, "before_relaxing": {"symbols": ["Se", "In", "Se", "In", "Se", "Se", "In", "Se", "In", "Se", "Se", "In", "Se", "In", "Se", "Se", "In", "Se", "In", "Se", "Se", "In", "Se", "In", "Se", "Se", "In", "Se", "In", "Se", "Se", "In", "Se", "In", "Se", "Se", "In", "Se", "In", "Se", "Se", "In", "Se", "In", "Se", "Se", "In", "Se", "In", "Se", "Se", "In", "Se", "In", "Se", "Se", "In", "Se", "In", "Se", "Se", "In", "Se", "In", "Se", "Se", "In", "Se", "In", "Se"], "cell": [[10.670092, 0.0, 0.0], [-5.335046, 9.240571, 0.0], [0.0, 0.0, 30.764336]], "positions": [[6.859345, 1.320082, 7.0], [4.572896, 0.880054, 8.237844], [4.572896, 0.880054, 10.748834], [5.335046, 3.08019, 12.42927], [6.859345, 1.320082, 13.744168], [6.097195, 5.280326, 7.0], [3.810747, 4.840299, 8.237844], [3.810747, 4.840299, 10.748834], [4.572897, 7.040435, 12.42927], [6.097195, 5.280326, 13.744168], [3.048598, 2.640163, 7.0], [0.762149, 2.200136, 8.237844], [0.762149, 2.200136, 10.748834], [1.524299, 4.400272, 12.42927], [3.048598, 2.640163, 13.744168], [0.0, 0.0, 7.0], [3.048598, 8.800543, 8.237844], [3.048598, 8.800543, 10.748834], [9.145793, 1.760109, 12.42927], [0.0, 0.0, 13.744168], [2.286448, 6.600408, 7.0], [-0.0, 6.16038, 8.237844], [-0.0, 6.16038, 10.748834], [0.76215, 8.360516, 12.42927], [2.286448, 6.600408, 13.744168], [-0.762149, 3.960245, 7.0], [7.621494, 3.520217, 8.237844], [7.621494, 3.520217, 10.748834], [-2.286448, 5.720353, 12.42927], [-0.762149, 3.960245, 13.744168], [-1.524299, 7.920489, 7.0], [-3.810747, 7.480462, 8.237844], [-3.810747, 7.480462, 10.748834], [2.286449, 0.440027, 12.42927], [-1.524299, 7.920489, 13.744168], [1.834299, 8.090489, 17.020168], [2.596448, 5.890353, 18.258012], [2.596448, 5.890353, 20.769002], [0.31, 6.330381, 22.449438], [1.834299, 8.090489, 23.764336], [4.882897, 5.450326, 17.020168], [5.645046, 3.25019, 18.258012], [5.645046, 3.25019, 20.769002], [3.358598, 3.690218, 22.449438], [4.882897, 5.450326, 23.764336], [7.931494, 2.810163, 17.020168], [8.693644, 0.610027, 18.258012], [8.693644, 0.610027, 20.769002], [6.407195, 1.050055, 22.449438], [7.931494, 2.810163, 23.764336], [-1.976448, 6.770408, 17.020168], [-1.214299, 4.570271, 18.258012], [-1.214299, 4.570271, 20.769002], [7.169345, 5.010299, 22.449438], [-1.976448, 6.770408, 23.764336], [1.07215, 4.130245, 17.020168], [1.834299, 1.930108, 18.258012], [1.834299, 1.930108, 20.769002], [-0.452149, 2.370136, 22.449438], [1.07215, 4.130245, 23.764336], [4.120747, 1.490082, 17.020168], [-0.452149, 8.530516, 18.258012], [-0.452149, 8.530516, 20.769002], [-2.738597, 8.970544, 22.449438], [4.120747, 1.490082, 23.764336], [0.31, 0.17, 17.020168], [6.407196, 7.210434, 18.258012], [6.407196, 7.210434, 20.769002], [4.120747, 7.650462, 22.449438], [0.31, 0.17, 23.764336]]}, "relaxed": {"symbols": ["Se", "In", "Se", "In", "Se", "Se", "In", "Se", "In", "Se", "Se", "In", "Se", "In", "Se", "Se", "In", "Se", "In", "Se", "Se", "In", "Se", "In", "Se", "Se", "In", "Se", "In", "Se", "Se", "In", "Se", "In", "Se", "Se", "In", "Se", "In", "Se", "Se", "In", "Se", "In", "Se", "Se", "In", "Se", "In", "Se", "Se", "In", "Se", "In", "Se", "Se", "In", "Se", "In", "Se", "Se", "In", "Se", "In", "Se", "Se", "In", "Se", "In", "Se"], "cell": [[10.670092, 0.0, 0.0], [-5.335046, 9.240571, 0.0], [0.0, 0.0, 30.969589]], "positions": [[6.858554, 1.320025, 7.0], [4.572422, 0.881433, 8.237366], [4.572631, 0.881249, 10.751814], [5.334543, 3.078515, 12.432862], [6.855094, 1.315888, 13.757364], [6.097177, 5.280205, 7.000844], [3.811191, 4.840072, 8.237896], [3.811053, 4.839992, 10.75295], [4.569685, 7.034088, 12.425898], [6.108352, 5.279512, 13.746411], [3.047685, 2.640637, 7.000727], [0.761443, 2.200608, 8.238807], [0.761796, 2.20077, 10.752757], [1.521978, 4.399695, 12.433901], [3.042708, 2.646095, 13.752953], [-0.00093, 2.5e-05, 7.001789], [3.046462, 8.800538, 8.238289], [3.04665, 8.800716, 10.751788], [9.139557, 1.764856, 12.429358], [-0.006954, -0.003817, 13.724203], [2.285763, 6.599694, 7.001522], [-0.000869, 6.160605, 8.239095], [-0.000698, 6.160419, 10.754832], [0.764495, 8.361023, 12.432751], [2.288332, 6.592305, 13.752653], [-0.762886, 3.960713, 7.001354], [7.620593, 3.519172, 8.237416], [7.620558, 3.519344, 10.752141], [-2.284485, 5.720909, 12.431563], [-0.766593, 3.960745, 13.755886], [-1.524248, 7.92096, 7.001319], [-3.810812, 7.480361, 8.239081], [-3.810741, 7.480067, 10.75163], [2.289854, 0.442979, 12.426238], [-1.521171, 7.930834, 13.746216], [1.833454, 8.094853, 17.217927], [2.596154, 5.888952, 18.459023], [2.594722, 5.89194, 20.973598], [0.311846, 6.331883, 22.650203], [1.832809, 8.09128, 23.968936], [4.873144, 5.451565, 17.224466], [5.648781, 3.246714, 18.455571], [5.645496, 3.250287, 20.970576], [3.359025, 3.691993, 22.650381], [4.881068, 5.450318, 23.968445], [7.934174, 2.813097, 17.213429], [8.689664, 0.610708, 18.4609], [8.693193, 0.611202, 20.974191], [6.408919, 1.051512, 22.650667], [7.929468, 2.811112, 23.968472], [-1.979144, 6.760474, 17.225468], [-1.210374, 4.565336, 18.458289], [-1.212407, 4.569069, 20.973282], [7.171008, 5.012954, 22.650522], [-1.977761, 6.771096, 23.968849], [1.076357, 4.130762, 17.214518], [1.842291, 1.933719, 18.461296], [1.83722, 1.932161, 20.974863], [-0.450846, 2.373196, 22.650362], [1.070495, 4.13089, 23.969589], [4.12529, 1.483188, 17.21645], [-0.448869, 8.528635, 18.458072], [-0.453043, 8.529028, 20.972738], [-2.736886, 8.972289, 22.650768], [4.119699, 1.490644, 23.9684], [0.315957, 0.171581, 17.247737], [6.410147, 7.203496, 18.463285], [6.407108, 7.208978, 20.976105], [4.121856, 7.651811, 22.650673], [0.30832, 0.170877, 23.967985]]}}, "notes_on_the_results": {"warnings": ["Whatever its alignment is said to be, the junction has next to no gap, by HSE06's or r²SCAN's edges or at the k-points of the strained stack. Electrons can then cross between the sheets, which the stack's coarse k-mesh counts badly, so the dipole, the barriers and the type of alignment are unreliable."]}, "run_times": ["r²SCAN+rVV10 relaxation of a free sheet in VASP, on 8×8 k-points (5 atoms): 721 s on 16 vCPUs (AMD EPYC).", "r²SCAN and HSE06 bands of a free sheet in VASP, on 12×12 k-points (5 atoms): 525 s on 16 vCPUs (Intel Xeon).", "r²SCAN bands of a free sheet with spin–orbit coupling in VASP, on 24×24 k-points (5 atoms): 746 s on 16 vCPUs (AMD EPYC).", "r²SCAN+rVV10 search for the stack's spacing in VASP, on 2×2 k-points (70 atoms): 2,020 s on 60 vCPUs (AMD EPYC).", "r²SCAN+rVV10 relaxation of the stack in VASP, on 2×2 k-points (70 atoms): 1,227 s on 60 vCPUs (Intel Xeon).", "r²SCAN+rVV10 energy and dipole of the stack in VASP, on 2×2 k-points (70 atoms): 718 s on 60 vCPUs (Intel Xeon).", "r²SCAN+rVV10 energy and dipole of the stack's lower sheet in VASP, on 2×2 k-points (35 atoms): 244 s on 60 vCPUs (Intel Xeon).", "r²SCAN+rVV10 energy and dipole of the stack's upper sheet in VASP, on 2×2 k-points (35 atoms): 376 s on 60 vCPUs (Intel Xeon)."]}